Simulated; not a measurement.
{"formula": "K2LiGaF6", "space_group": "Fm-3m", "property": "point defect", "of": {"defect": "Ga vacancy"}, "method": {"name": "r²SCAN supercell at one k-point, searched from several starting structures in PBEsol, corrected for its size, and set against HSE06's band edges", "program": "VASP 6.6.1, with our DFT code for the band edges and the permittivity, and pydefect 0.10.1 for the correction", "known_error": "This sort of defect wasn't checked systematically, but donors' levels deeper than 0.1 eV were 0.4 eV from measured ones on average, and anion vacancies' 0.6 eV, and localised holes were up to 0.8 eV too deep; formation energies were 0.5 eV off for Schottky and Frenkel pairs, nearly all in halides, and a like calculation of neutral oxygen vacancies was 0.8 eV off."}, "notes": ["The remaining notes are on the crystal's structure and ground state.", "The gap of a halide in r²SCAN is typically 25 to 35% too narrow, by our tests."], "caution": "Some of these results are doubtful; see the notes after them.", "structure": {"cell": {"a": 7.926}, "sites": [["K", "8c", 0.25, 0.25, 0.25], ["Li", "4a", 0, 0, 0], ["Ga", "4b", 0.5, 0.5, 0.5], ["F", "24e", 0.2604, 0, 0]], "relaxed_in": "r²SCAN", "starting_structure": "a calculated one from the Materials Project"}, "values": {"host_band_gap_eV": 9.03, "stable_charges": null, "transition_levels": [{"charges": "+1/0", "above_valence_band_eV": null, "below_conduction_band_eV": null}, {"charges": "0/-2", "above_valence_band_eV": null, "below_conduction_band_eV": null}, {"charges": "-2/-3", "above_valence_band_eV": 5.17, "below_conduction_band_eV": 3.86, "kind": "hole localised at the defect"}], "formation_energy_with_fermi_level_at_valence_band_top_eV": {"+1": null, "0": 4.34, "-2": null, "-3": null}, "formation_energy_with_fermi_level_in_mid_gap_eV": null, "growth_for_these_energies": {"favours_the_defect": "most", "chemical_potentials_from_elements_at_0_K_eV": {"Ga": -9.87}, "in_equilibrium_with": ["F₂ gas at 1000 K and 1 bar", "solid LiF from the Materials Project", "solid KF from the Materials Project"]}, "opposite_growth": {"chemical_potentials_from_elements_at_0_K_eV": {"Ga": 0.0}, "in_equilibrium_with": ["elemental Ga"], "adds_to_formation_energy_eV": 9.87}, "unpaired_electrons": {"+1": 4, "0": null, "-2": null, "-3": null}}, "ground_state": {"method": "r²SCAN", "program": "our DFT code", "energy_above_hull_meV_per_atom": 0, "magnetic_order": "none"}, "notes_on_the_results": {"notes": ["Charges from +1 to −3 were calculated, in a supercell of 60 atoms whose images lie 9.7 Å apart. There, at one mean-value k-point, away from Γ, VASP relaxed 26 defect structures with PBEsol, and then, with r²SCAN, the best at each charge that the defect held. A relaxation stops, often at its first step in the second functional, once it is predicted to gain under 4 meV more in the first or 8 meV in the second, and that gain is counted. One that runs out of steps may have up to 50 meV left. The size correction (after Kumagai and Oba) uses a static permittivity of 7.3.", "Aligned by the mean electrostatic potential, HSE06's valence-band top lies 1.11 eV below r²SCAN's, and its conduction-band bottom 0.34 eV above r²SCAN's, whose gap is 7.58 eV with the supercell's settings. Unless it is said below, a deep level stays put while those edges move, so its depth changes by that edge's shift.", "The level (0/−2) isn't settled, since if the localised hole comes out too deep, it comes out too near the valence band. At the level (−2/−3) the hole is localised on a pair of F that were 3.16 Å apart. Its energy is taken from the orbital that it empties, in the distorted cell with that orbital filled, since r²SCAN would spread it out, and moves with the valence-band top from r²SCAN to HSE06.", "At a charge of −3, its 6 nearest F (at first 1.90 Å away) move about 0.35 Å outwards. At a charge of 0, with three unpaired electrons and 76% of the atoms' spin on four F, one F atom nearby moves 1.2 Å towards the site, and then has 3 F at 1.91 to 2.21 Å. At a charge of +1, with four unpaired electrons and 97% of the atoms' spin on six F, one F atom nearby moves 1.0 Å, and then has 2 F at 1.95 Å, while one other F atom moves 1.0 Å. At a charge of −2 the defect has the localised hole. It is shared by two F, which close from 3.16 to 2.08 Å and hold 51% and 44% of its orbital.", "At a charge of +1 and −1 at least one starting structure didn't settle, or rearranged the whole cell, and is left out. At a charge of −1 or above, the vacancy's holes can bond the anions around it in many ways. So further starting structures brought those anions together, or moved one towards the empty site. The most promising new structures, if any, were also relaxed in r²SCAN, and count where it finds them clearly lower. A still lower one isn't ruled out.", "This method gives each carrier all of its band edge's move from r²SCAN to HSE06, or none of it, though a carrier may really take a part. Carriers that several atoms near the defect share are given none, which may leave the calculated state too low at a charge of +1, 0 and −1. So the energy at a charge of +1 or −1 turns on that, and isn't settled. That leaves the list of stable charges and the level (+1/0) unsettled.", "With the Fermi level at the conduction-band bottom, Li on Ga's site and a distant vacancy of Li together seem to cost less, so there this vacancy may turn into such a pair. By this method a hole also traps itself in the perfect crystal, by 1.59 eV, so no more than the rest of its depth binds it to the defect.", "F₂ is taken as no richer than at 1000 K and 1 bar, and all else is at 0 K. With the Fermi level near enough to the conduction-band bottom its energy is below zero, so it would form until it had pushed the Fermi level back.", "The size correction reaches 3.9 eV, so the energy at a charge of −3 is less sure. Each charge's spin was chosen at a k-point that splits degenerate levels, and in PBEsol unless another came close there, so a higher one may be the true one. Only the nearest neighbours are listed, so longer bonds may be left out. HSE06 often makes so wide a gap too narrow, by a few tenths of an eV or, in the widest, by over 2 eV, so levels may lie further from one edge or both than is given, and one just inside the true gap may be missed. The edges' error also passes into the formation energies of charged states, and of those with a shallow or localised carrier.", "Separate calculations, on this crystal or similar ones, suggest that, at a charge of 0, −1, −2 or −3, the vacancy may have a lower structure than this search found, in which an atom of another element has left its own site for the empty one. So the values that this is estimated to change most aren't given, and others may be off by some tenths of an eV. The other values and notes are for the structures that were found, which may persist behind a barrier that wasn't calculated."]}, "run_times": {"this_property": ["Our DFT code, r²SCAN single point (10 atoms, 4×4×4 k-mesh): 4 s on 4 vCPUs (Intel Xeon 6975P-C).", "Our DFT code, HSE06 single point (10 atoms, 4×4×4 k-mesh): 14 s on 16 vCPUs (Intel Xeon).", "Our DFT code, r²SCAN single point with band energies (10 atoms, 5×5×5 k-mesh, bands at 4 k-points): 8 s on 4 vCPUs (Intel Xeon).", "Our DFT code, r²SCAN DFPT Γ-point phonons, permittivity and Born charges with their ground state (10 atoms, 4×4×4 k-mesh, further k-points of its own for the field's response): 56 s on 4 vCPUs (Intel Xeon).", "pydefect, finite-size charge corrections, 29 runs: 2 to 3 s each on 4 vCPUs, summing to 68 s.", "Its runs, timed or not, include those on the perfect crystal, and any on an element, but not those behind its hull of competing phases."]}}